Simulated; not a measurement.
{"what": "Modifying a surface, as before an etch: added HF, on a rearranged form of bare β-Ga₂O₃(010)", "coverage": "10 HF molecules in the cell, which is 7.3 per nm², or 5 for each (1×1) cell of the unreconstructed face", "series": "The coverage changes, through 1, 4, 7, 10, 14 and 21 in the cell.", "method": "Plane-wave PAW DFT in our DFT code, with a smooth cutoff centred on 570 eV, a Γ-centred 2×2 mesh, a dipole correction, and Gaussian smearing of 0.02 eV, extrapolated to zero. Slabs and gases were relaxed in r²SCAN+rVV10. RPBE, rev-vdW-DF2 and HSE06 are single points on the r²SCAN+rVV10 structures and lattice, and of those only rev-vdW-DF2 has dispersion. The cell keeps the untreated lattice, so a modified layer can be strained. Energies have no zero-point, thermal or spin–orbit terms, and none is a barrier. Each slab's energy had a search for lower electronic states, spin-polarised ones included (a lighter one in HSE06). Each gas is the lowest of a few shapes, in each functional's own lowest spin, which needn't be the measured ground state.", "starting_surface": "Ga₄₈O₇₂, over 137.4 Å². The slab was cut from the bulk crystal, with 6 planes, of which the lowest 2 are held. Its back is bare and relaxed. All that, and any count in its name, describes the surface as it was first made. A further search with nothing added, on learned potentials and then in DFT, found a rearranged form, which is the start here. Its energy against the first, in eV a cell, is -1.19 in r²SCAN+rVV10, -2.11 in RPBE and -1.30 in rev-vdW-DF2. Back bonds broken: 10 Ga–O. New ones: 14 Ga–O. Atoms other than H, N, O, S and halogens that lie over 1.2 Å from the first places that they best match: 4 Ga (up to 4.7 Å). Its top, from which heights count, lies 1.4 Å above the first form's. A real surface needn't have this form.", "search": "Basin hopping with short anneals, on the learned potentials PET-MAD-XS and PET-MAD-S (1.6), which have no spin, tried 16,525 structures, with the added atoms on the surface, in its bonds and beneath it. From the lowest, 400 more were tried on another learned potential. The lowest from a search that began on the surface as it was first made was a start and a candidate too. The lowest structures with other added elements were also tried here, first on a learned potential. The surface's own atoms could move, but none was added or lost. A structure didn't count if a molecule had come off (but for a hydride that hydrogen bonds hold), if two like added atoms had bonded, if one lay among the held atoms, or if it stood over 6 Å above the starting top. DFT calculated 21 of them and relaxed 17, with PET-MAD-S choosing the optimiser's steps. The lowest in this cell needn't be the real surface's form, nor one that it can reach.", "known_errors": "This surface's values haven't been checked against measurements. On elemental metals, r²SCAN+rVV10 overbound 14 measured adatoms by a mean 12% of their bonds (0.41 eV), and RPBE erred by 5%. Against nine measured enthalpies of reactions among main-group gases, the bare electronic energies were off by a mean 2% (0.16 eV) in r²SCAN+rVV10, 8% in RPBE, 5% in rev-vdW-DF2 and 2% in HSE06. Against four of tungsten's fluorides, which also lack spin–orbit coupling, r²SCAN+rVV10 overbound by a mean 7% (0.9 eV). Removal energies haven't been checked against measurements, and aren't etch rates. They can jump by several eV between coverages, with how well the hole heals. Of about 1,600 whose remaining atoms another calculation also reached, a fifth were over 10% lower with the rest in its lowest known form. RPBE's removal energies can be far below the others'. In one test each on Si, TiN and HfO₂, relaxing the slabs in RPBE at its own volume raised them by 1, 5 and 19% (up to 0.65 eV), which closed under a fifth of that difference. A second search, twice as hard and from another seed, ended over 0.05 eV a cell above or below the first in 3 of 78 plain overlayers, and in 33 of 76 rebuilt layers. Those 33 differed by a median 3% of the mean reaction energy (0.04 eV), and four by over 10%. On the same structures and one k-point, VASP differed from our DFT code by a mean 0.7% in both 173 reaction energies (0.01 eV) and 100 removal energies (0.03 eV). Lower structures can still have been missed. A rebuilt layer's shift of levels depends on the structure that its search ended in, which all the methods share. In 76 such layers a second search moved it by a mean 22% (0.24 eV) in r²SCAN+rVV10, and by up to 2 eV, with a change of sign. It moved 78 plain overlayers' shifts by a mean 4%, and seven of those by 0.05 to 0.5 eV.", "lowest_structure_in_r²SCAN+rVV10": "Back bonds broken in the cell: 14. Added atoms that lie beneath a neighbour, other than H on N, O or a halogen: 0. Atoms other than H, N, O, S and halogens that lie over 1.2 Å from the starting places that they best match: 4 Ga (up to 5.0 Å). Still whole: 0 of the 10 HF. New bonds among the surface's own atoms: 10 Ga–O. These changes count from the rearranged start. Of the back bonds of the surface as it was first made it breaks fewer (none), so some may only undo that rearrangement.", "reaction_energies_eV (negative is downhill)": [{"reaction": "HF(g) → HF(surface, split or whole)", "mean_from_the_starting_surface": {"r²SCAN+rVV10": -1.91, "RPBE": -1.07, "rev-vdW-DF2": -1.6, "HSE06": -1.56}, "methods_on_its_sign": "they agree", "mean_from_7_to_10_in_the_cell": {"r²SCAN+rVV10": -1.45, "RPBE": -0.67, "rev-vdW-DF2": -1.18, "HSE06": -1.1}}], "taking_off_an_atom": {"about": "The energy to take one atom of the surface into the gas, alone or with ligands from within 5 Å. PET-MAD-S ranked up to 12 unlike atoms that have enough within that reach, mostly with only their own and the nearest others, and DFT relaxed what the easiest of those left behind. That had no further search, so each value is an upper bound on its reaction's energy in this cell. A lone atom was taken from a modified site. Bonds and moves are net changes, since a like atom can drop into the hole. Only these products were tried.", "from_this_surface": [{"leaves_as": "GaF₃(g)", "its_unpaired_electrons_in_r²SCAN+rVV10": 0, "energy_eV": {"r²SCAN+rVV10": 4.51, "RPBE": 2.13, "rev-vdW-DF2": 3.64, "HSE06": 3.48}, "methods_on_the_sign": "they agree", "bonds_cut": {"Ga–O": 4, "Ga–F": 1}, "its_ligands": "It had 2 of its 3 ligands, and took 1 from other atoms.", "atoms_tried": 8, "largest_move_of_the_rest_Å": 1.58}, {"leaves_as": "H₂O(g)", "its_unpaired_electrons_in_r²SCAN+rVV10": 0, "energy_eV": {"r²SCAN+rVV10": 1.79, "RPBE": 0.69, "rev-vdW-DF2": 1.5, "HSE06": 1.32}, "methods_on_the_sign": "they agree", "bonds_cut": {"Ga–O": 2, "O–H": 1}, "net_bonds_gained_by_the_rest": {"Ga–F": 1}, "its_ligands": "It had 1 of its 2 ligands, and took 1 from other atoms.", "atoms_tried": 12, "largest_move_of_the_rest_Å": 2.67}]}, "the_modified_layer": {"about": "All in r²SCAN+rVV10, as means over each group. For the surface's own atoms, two numbers are the values before and after the modification. Bonds are judged by distance. A back bond joins two of the starting surface's atoms, other than H and terminal groups, and counts as broken once it's 25% longer or another atom has gone into it. ICOHP (more negative for a stronger covalent bond, and not a bond energy) and the bond order ICOBI come from our DFT code's own, still provisional projection, and compare only between bonds of the same elements. Bader's charges are left out where their basins are in doubt. Löwdin's depend on the projection, and show only trends.", "added_atoms": [{"atoms": "10 F, bonded to 1 Ga", "height_over_those_Å": 1.28, "Bader_charge_e": -0.75, "Löwdin_charge_e": -0.5, "F–Ga": {"length_Å": 1.796, "range_Å": [1.75, 1.85], "ICOHP_eV": -6.53, "ICOBI": 0.58}}, {"atoms": "10 H, bonded to 1 O", "height_over_those_Å": 0.74, "Bader_charge_e": 0.66, "Löwdin_charge_e": 0.43, "H–O": {"length_Å": 0.982, "ICOHP_eV": -9.1, "ICOBI": 0.73}}], "lowest_and_highest_added_atom_over_the_starting_top_Å": [-0.9, 0.0], "mean_distance_to_the_nearest_like_added_atom_Å": {"H": 2.82, "F": 3.08}, "the_surface's_atoms": [{"atoms": "6 Ga, bonded to 1 F of the added atoms", "rise_Å": -0.29, "Bader_charge_e": [1.92, 2.03], "change_of_Löwdin_charge_e": 0.06, "back_bonds_an_atom": {"before": 4.3, "kept": 2.3, "broken": 2.0, "new": {"O": 1.0}}, "kept_back_bonds": {"to": "O", "length_Å": [1.953, 1.887], "ICOHP_eV": [-4.85, -5.41], "ICOBI": [0.533, 0.545]}}, {"atoms": "2 Ga, bonded to 2 F of the added atoms", "rise_Å": 0.11, "Bader_charge_e": [1.95, 2.1], "change_of_Löwdin_charge_e": 0.08, "back_bonds_an_atom": {"before": 5.0, "kept": 4.0, "broken": 1.0}, "kept_back_bonds": {"to": "O", "length_Å": [2.021, 2.041], "ICOHP_eV": [-4.02, -3.78], "ICOBI": [0.428, 0.371]}}, {"atoms": "10 O, bonded to 1 H of the added atoms", "rise_Å": -0.57, "Bader_charge_e": [-1.27, -1.29], "change_of_Löwdin_charge_e": 0.07, "back_bonds_an_atom": {"before": 2.6, "kept": 1.4, "broken": 1.2, "new": {"Ga": 0.8}}, "kept_back_bonds": {"to": "Ga", "length_Å": [1.917, 1.944], "ICOHP_eV": [-5.47, -4.91], "ICOBI": [0.589, 0.481]}}], "broken_back_bonds_in_the_cell": 14}, "levels_eV": {"about": "The edges are the highest filled and lowest empty levels on the mesh, from the vacuum over the top face. The whole slab's are often states of its untreated back, so the upper half's take only levels with a third or more of their weight above about the starting slab's middle, and can jump by 1 eV or more as a level crosses that share. They are a thin slab's, which may be surface states, and aren't the bulk's ionisation energy or electron affinity.", "edges": {"r²SCAN+rVV10": {"before": {"whole_slab": [-7.34, -5.38], "upper_half": [-7.34, -4.66]}, "after": {"whole_slab": [-7.67, -5.5], "upper_half": [-8.7, -4.31]}}, "HSE06": {"before": {"whole_slab": [-8.12, -5.04], "upper_half": [-8.12, -4.31]}, "after": {"whole_slab": [-8.54, -5.2], "upper_half": [-9.6, -3.99]}}}, "rise_of_the_vacuum_level_over_the_held_atoms'_potential": {"r²SCAN+rVV10": 0.18, "RPBE": 0.21, "rev-vdW-DF2": 0.18, "HSE06": 0.23}}, "other_structures": {"others_that_r²SCAN+rVV10_relaxed_to_within_0.01_to_0.2_eV_a_cell": 5, "some_with_other_sites_or_bonds (which needn't be the next lowest)": [{"r²SCAN+rVV10_energy_above_this_one_eV_a_cell": 0.57, "added_atoms": "10 H bonded to 1 O; 6 F bonded to 2 Ga; 4 F bonded to 1 Ga. Broken bonds of the surface's own: 10."}]}, "structure": {"about": "Relaxed in r²SCAN+rVV10, in Cartesian Å, and without its 80 deepest atoms.", "cell": [[11.595, 0.0, 0.0], [-2.913, 11.854, 0.0], [0.0, 0.0, 27.0]], "added": ["F 7.35 11.82 11.16", "F 1.55 11.82 11.16", "F 1.62 0.12 11.08", "F 7.42 0.12 11.08", "F 4.56 7.78 10.98", "F -1.24 7.78 10.98", "F 10.15 3.88 10.90", "F 4.35 3.88 10.90", "F 1.47 3.99 10.81", "F 7.26 3.98 10.81", "H 2.33 10.18 10.49", "H 8.13 10.18 10.49", "H 2.29 1.64 10.46", "H 8.08 1.64 10.46", "H 6.21 5.54 10.44", "H 0.41 5.54 10.44", "H 9.31 6.48 10.44", "H 3.51 6.48 10.44", "H 0.30 2.76 10.25", "H 6.10 2.76 10.25"], "others": ["O 8.73 6.05 9.77", "O 2.93 6.05 9.77", "Ga 4.43 1.04 9.77", "Ga 10.23 1.04 9.77", "Ga 8.78 4.10 9.75", "Ga 2.98 4.10 9.75", "Ga -1.32 10.81 9.74", "Ga 4.47 10.81 9.74", "O 2.81 1.99 9.70", "O 2.84 9.92 9.70", "O 8.64 9.92 9.70", "O 8.61 1.99 9.70", "O 0.15 6.00 9.62", "O 5.95 6.00 9.62", "O 0.14 9.75 9.60", "O 5.94 9.75 9.60", "O 0.13 2.06 9.59", "O 5.92 2.06 9.59", "Ga -0.19 7.90 9.52", "Ga 5.61 7.90 9.52", "Ga 5.79 4.80 8.22", "Ga -0.01 4.80 8.22", "Ga 1.50 10.00 8.22", "Ga 7.30 10.00 8.22", "Ga 8.65 7.02 8.22", "Ga 2.86 7.02 8.22", "O 4.34 0.07 8.20", "O 10.14 0.07 8.20", "O -1.41 11.83 8.18", "O 4.39 11.83 8.18", "O 9.95 3.99 8.17", "O 4.16 3.99 8.17", "O 7.10 8.01 8.16", "O 1.30 8.01 8.16", "O 1.60 3.87 8.15", "O 7.40 3.87 8.15", "Ga 1.40 1.89 8.14", "Ga 7.20 1.89 8.14", "O -1.35 7.90 8.05", "O 4.44 7.90 8.05"]}, "run_times": ["r²SCAN+rVV10 relaxation of the starting surface in our DFT code, with other functionals' single points, 2 runs (120 atoms): 892 to 924 s each on 16 vCPUs (AMD EPYC, Intel Xeon 6975P-C).", "r²SCAN+rVV10 relaxations of a gas in our DFT code, with other functionals' single points, 3 runs (2 to 4 atoms): 88 to 1,851 s each on 8 vCPUs (AMD EPYC, Intel Xeon).", "relaxations with the treatment undone, on the learned potential PET-MAD-S (1.6): 38 s on 16 vCPUs (AMD EPYC).", "HSE06 single points in our DFT code, from r²SCAN+rVV10's states, 2 runs (120 to 136 atoms): 2,570 to 4,192 s each on 32 vCPUs (Intel Xeon).", "basin hopping on the learned potentials PET-MAD-XS and PET-MAD-S (1.6), 2 runs (140 atoms): 3,829 to 5,256 s each on 16 vCPUs (AMD EPYC).", "random changes to structures, with no calculation, 2 runs: 7 to 9 s each on 4 vCPUs (AMD EPYC).", "relaxations with a learned potential, and not DFT, 3 runs (140 atoms): 3 to 39 s each on one shared H100.", "r²SCAN+rVV10 relaxations of a coverage's candidates in our DFT code, with other functionals' single points (140 atoms): 9,747 s on 16 vCPUs (AMD EPYC 9755).", "r²SCAN+rVV10 relaxations of the surfaces that products leave behind, in our DFT code, with other functionals' single points (137 atoms): 2,092 s on 16 vCPUs (Intel Xeon)."]}